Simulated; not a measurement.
{"formula": "CaVGe3", "space_group": "P6_3/mmc", "property": "orbital make-up of the electronic states", "method": {"name": "r²SCAN, with Löwdin's projections of the states", "program": "our DFT code", "known_error": "In our tests on 61 crystals, our DFT code and VASP agreed within 0.05 eV on a centre and 1 point on a share nine times in ten, but another choice of orbitals often changes a share by 10 to 60% of itself, and typically moves a centre by 0.1 eV, or by 0.3 for an early metal's d and 0.7 for a metal's p."}, "notes": ["Our DFT code projects the states on free atoms' orbitals, made orthogonal by Löwdin's method, and our own script averages over energy, so counts and shares are approximate.", "A shell's centre is the mean energy of the middle 80% of its filled states, over all its element's atoms, and its marks are the means around their 10% and 90% points. Its count includes its share of the bonds, so a formally empty shell has one too.", "Energies are from the Fermi level, and states are counted down to −17 eV. A shell may have gaps between its marks, so its centre is a mean and needn't be a level. Weight in a distant band can pull a mark far out, and the centre too.", "Densities of states are of both spins, and are converged to about 5%, except beside narrow peaks and in dips. Those at the Fermi level are averaged over about 0.1 eV, so beside a steep edge they take in its tail.", "The rest of the states lies in shells that aren't named, such as most elements' outer s, or in no orbital, as between the atoms. Most metals' empty p shells aren't projected on, so their neighbours' counts and shares take in part of that weight.", "The empty d shell of Ca is projected on for the shares, and not for the counts.", "The d shell of Ca is wide enough to take in part of the neighbours' states, so its weight at the Fermi level can be too high."], "caution": "The crystal's structure or ground state is in some doubt; see the notes after the results.", "values": {"filled_shells": {"V 3d": {"electrons_per_atom": 4.0, "centre_eV": -1.89, "lower_mark_eV": -4.7, "upper_mark_eV": -0.6}, "Ge 4s": {"electrons_per_atom": 1.5, "centre_eV": -8.75, "lower_mark_eV": -11.4, "upper_mark_eV": -5.0}, "Ge 4p": {"electrons_per_atom": 3.1, "centre_eV": -3.07, "lower_mark_eV": -7.5, "upper_mark_eV": -1.0}}, "states_at_the_fermi_level_per_eV_per_atom": 0.38, "mean_states_per_eV_per_atom_in_ranges_from_the_fermi_level": {"−1.5 to 0 eV": 0.57, "−0.3 to 0 eV": 0.25, "0 to 0.3 eV": 0.63, "0 to 1.5 eV": 0.54}, "shares_at_the_fermi_level_percent": {"V 3d": 62, "Ge 4p": 26, "Ca 3d": 5, "Ge 4s": 3, "the rest": 4}, "states_at_the_fermi_level_per_eV_per_atom_of_its_element": {"Ca 3d": 0.1, "V 3d": 1.16, "Ge 4s": 0.02, "Ge 4p": 0.16}}, "structure": {"cell": {"a": 6.152, "c": 5.693}, "sites": [["Ca", "2c", "1/3", "2/3", 0.25], ["V", "2a", 0, 0, 0], ["Ge", "6h", 0.8047, 0.6094, 0.25]], "relaxed_in": "r²SCAN", "starting_structure": "a calculated one from the Alexandria database"}, "ground_state": {"method": "r²SCAN", "program": "our DFT code", "energy_above_hull_meV_per_atom": 69, "magnetic_order": "antiferromagnetic", "kind_of_order_is_decided_in_this_method": false}, "notes_on_the_results": {"notes": ["Within 1.5 eV of the Fermi level the density of states, per eV and atom and averaged over about 0.1 eV, is highest (1.08) at −1.10 eV. It stays above half of that from −2.03 to −0.78 eV, which reaches beyond those 1.5 eV. Within 1.5 eV of the Fermi level it is lowest (0.23) at −0.55 eV.", "The remaining notes are on the crystal's structure and ground state.", "The magnetic order is undecided, since the lowest states are too close to rank with confidence. Only some starts reach its moments, and DFT often gives such a metal moments that the real one lacks, so this one's may not be real."]}, "run_times": {"this_property": ["Our DFT code, r²SCAN single point with density of states, 2 runs (20 atoms, 144 k-points, 924-point k-mesh for the density of states, spin-polarised): 2.4 to 4.0 min each on 16 vCPUs.", "Of these, the runs added for the analysis of the shells (methods run: r²SCAN) used 65 vCPU-minutes.", "Of these, the runs added for the analysis of the Fermi level (methods run: r²SCAN) used 38 vCPU-minutes.", "A calculation may also rest on runs that weren't added for it."]}}